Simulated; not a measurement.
{"formula": "PtAs", "space_group": "P-3m1", "property": "relaxed structure and formation energy", "method": {"name": "r²SCAN", "program": "our DFT code", "known_error": "On compounds other than oxides and halides in our tests, it missed measured formation enthalpies by 0.06 eV per atom and volumes by 1.6% on average. Its competing phases and elements may have used any of our builds. Put on one zero, their energies agreed within 0.13 meV per atom in nine of ten, but about one magnetic run in fifty ended in another state."}, "notes": ["A learned potential took the relaxation's first steps, and DFT finished it. No distortion of lower symmetry was looked for, except any that an order of spins or orbitals brings, so the crystal may be unstable against one.", "The values with spin–orbit coupling rest on a further run, with no atom moved. All the others leave it out. In our tests on six compounds, our DFT code and VASP differed by 0.01 eV per atom on average in the coupling's effect on the formation energy.", "The hull is built from a list of measured and predicted phases of these elements, in the same method. Most of those were relaxed by a learned potential and then loosely by DFT, which in a few left the potential's cell as it was.", "In our tests the cohesive energies of 22 transition metals missed by 0.4 eV per atom on average, and a compound carries its elements' errors in proportion.", "The states at the Fermi level are averaged over about 0.1 eV.", "The formation energy is relative to fcc Pt and black As (not its usual form)."], "structure": {"cell": {"a": 3.837, "c": 6.083}, "sites": [["Pt", "2d", "1/3", "2/3", 0.1365], ["As", "2c", 0, 0, 0.2938]], "relaxed_in": "r²SCAN", "before_relaxation": {"source": "a calculated one from the Alexandria database", "space_group": "P-3m1", "cell": {"a": 3.886, "c": 6.123}, "sites": [["Pt", "2d", "1/3", "2/3", 0.1351], ["As", "2c", 0, 0, 0.2909]]}}, "values": {"formation_energy_eV_per_atom": -0.397, "energy_above_hull_meV_per_atom": 54, "cohesive_energy_eV_per_atom": 4.67, "band_gap_eV": 0.0, "states_at_fermi_level_per_eV_per_atom": 0.36, "unenhanced_sommerfeld_coefficient_mJ_per_K2_per_mol_of_atoms": 0.84, "density_g_per_cm3": 11.56, "volume_Å3_per_atom": 19.39, "magnetic_order": "none", "formation_energy_with_spin_orbit_eV_per_atom": -0.376, "band_gap_with_spin_orbit_eV": 0.0, "states_at_fermi_level_with_spin_orbit_per_eV_per_atom": 0.37, "dimensions_of_bonding": 3, "is_polar": false, "nearest_neighbours_Å": {"Pt–As": 2.41}, "neighbours": {"Pt": "3 As at 2.41 Å and 3 Pt at 2.77 Å", "As": "3 Pt at 2.41 Å and 1 As at 2.51 Å"}, "lowest_mixture_of_other_formulas": [{"formula": "PtAs2", "space_group": "Pa-3", "share_of_atoms": 0.562, "formation_energy_eV_per_atom": -0.592, "structure_is_from": "the Materials Project"}, {"formula": "Pt5As2", "space_group": "C2/c", "share_of_atoms": 0.438, "formation_energy_eV_per_atom": -0.269, "structure_is_by_analogy": true}], "energy_above_that_mixture_meV_per_atom": 54}, "notes_on_the_results": {"notes": ["Through its 3 As, Pt shares corners with 6 Pt (Pt–As–Pt 105°).", "Another structure of this formula, one built by analogy in space group P6_3/mmc, lies 138 meV per atom above the crystal.", "The relaxed crystal is itself among the listed phases, one from Alexandria.", "No lower state came from starting with parallel spins."]}, "run_times": {"relaxation_and_ground_state": ["The learned potential PET-MAD, first guess at the structure, which DFT may not use (4 atoms): 7 s on 4 vCPUs (AMD EPYC).", "Our DFT code, r²SCAN single point, 4 runs (4 atoms): from 2 s (144 k-points, spin-polarised) to 8 s (450 k-points, light settings) on 4 vCPUs (AMD EPYC), summing to 20 s.", "Our DFT code, r²SCAN relaxation, 2 runs (4 atoms, 5 steps): 8 s (600 k-points) and 24 s (3,179 k-points) on 4 vCPUs (AMD EPYC 9R45).", "Our DFT code, r²SCAN single point with band energies (4 atoms, 700 k-points, bands at 349 k-points): 21 s on 4 vCPUs (Intel Xeon Platinum 8124M).", "Our DFT code, r²SCAN single point with density of states (4 atoms, 2,250 k-points): 20 s on 4 vCPUs (Intel Xeon 6975P-C).", "Our DFT code, r²SCAN+SOC single point with density of states (4 atoms, 2,250 k-points): 1.8 min on 4 vCPUs (Intel Xeon Platinum 8259CL).", "Together these used 14 vCPU-minutes."]}}